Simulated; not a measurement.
{"formula": "Mg3Fe2O7", "space_group": "Cmc2_1", "property": "electronic permittivity and Born charges", "method": {"name": "HSE06 perturbation theory, with the ions held, on the structure from r²SCAN+U (U = 2.5 eV on Fe), in its magnetic order and averaged over that order's domains", "program": "dft", "known_error": "In our tests of HSE06 on 15 magnetic insulators, beside four in which it gave no value or didn't finish, the electronic permittivity was typically 6% from the measured one, and no crystal's mean error was much over 10%, except in two compounds of Eu, whose values were 20 and 51% too high."}, "notes": ["The indices and the reflectance, at normal incidence, hold well below the gap and above the vibrations, and the polarisability is by Clausius and Mossotti's relation. A single permittivity is a mean over directions, and the single index and the reflectance follow from the mean electronic permittivity. The principal indices are listed lowest first, and the birefringence is their spread.", "Tensors have x along a and y in the plane of a and b, and a Born tensor is that of the atom at its site's listed position, with a row for each direction of the field. An element's sites are numbered in the structure's order.", "The structure's stability wasn't tested in HSE06.", "The remaining notes are on the crystal's structure and ground state.", "In our tests on oxides, the gap in r²SCAN with a U missed measured ones by 0.5 eV on average, and was about as often too wide as too narrow.", "r²SCAN+U can choose the wrong magnetic order, or give one to a crystal that really has none."], "caution": "Some of these results are doubtful; see the notes after them.", "structure": {"cell": {"a": 17.212, "b": 5.037, "c": 5.397}, "sites": [["Mg", "4a", 0, 0.2392, 0], ["Mg", "8b", 0.1912, 0.2436, 0.1574], ["Fe", "8b", 0.1047, 0.248, 0.579], ["O", "4a", 0, 0.378, 0.6278], ["O", "8b", 0.0783, 0.0613, 0.2384], ["O", "8b", 0.1324, 0.4535, 0.8868], ["O", "8b", 0.2056, 0.129, 0.528]], "relaxed_in": "r²SCAN+U (U = 2.5 eV on Fe)", "starting_structure": "a calculated one from the Alexandria database"}, "values": {"electronic_permittivity": 6.97, "refractive_index": 2.64, "principal_refractive_indices": [2.489, 2.648, 2.775], "birefringence": 0.286, "reflectance_below_the_gap": 0.203, "electronic_polarisability_Å3_per_formula_unit": 18.6, "electronic_permittivity_tensor": [[6.2, 0, 0], [0, 7.7, 0], [0, 0, 7.01]], "born_charges_e": [{"site": "Mg1", "mean": 1.98, "tensor": [[1.78, 0, 0], [0, 2.16, -0.92], [0, 0.09, 1.99]]}, {"site": "Mg2", "mean": 2.26, "tensor": [[2.66, 0.64, -0.36], [-0.01, 2.15, 0.06], [0.1, 0.16, 1.96]]}, {"site": "Fe", "mean": 4.69, "tensor": [[3.99, -0.47, -0.64], [0.89, 5.23, 1.19], [0.27, -0.44, 4.86]]}, {"site": "O1", "mean": -2.22, "tensor": [[-3.9, 0, 0], [0, -1.32, -0.49], [0, -0.33, -1.45]]}, {"site": "O2", "mean": -2.58, "tensor": [[-1.1, 0.31, 0.28], [0.3, -3.5, -1.48], [-0.08, -1.71, -3.15]]}, {"site": "O3", "mean": -2.19, "tensor": [[-1.45, 0.1, -0.15], [0.42, -2.69, -0.4], [-0.15, -1.05, -2.42]]}, {"site": "O4", "mean": -2.06, "tensor": [[-3.04, 0.23, 0.02], [0.79, -1.62, -0.49], [-0.53, -0.13, -1.51]]}]}, "ground_state": {"method": "r²SCAN+U", "program": "dft", "energy_above_hull_meV_per_atom": 103, "magnetic_order": "antiferromagnetic"}, "notes_on_the_results": {"notes": ["Where the gap without exact exchange is narrow or closed, as it is here, HSE06's electronic permittivity can be far off."]}, "run_times": {"this_property": ["HSE06 single point (48 atoms, 24 k-points, spin-polarised): 24 min on 16 vCPUs (AMD EPYC).", "HSE06 DFPT permittivity and Born charges with their ground state (48 atoms, 24 k-points, further k-points of its own for the field's response, spin-polarised): 39 min on 32 vCPUs (Intel Xeon).", "Together these used 27 vCPU-hours."]}}